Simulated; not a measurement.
{"formula": "Sn2P2S6", "space_group": "R-3", "property": "spin–orbit splittings at the band edges", "method": {"name": "r²SCAN with spin–orbit coupling", "program": "dft", "known_error": "In our tests on 11 semiconductors with no atom heavier than tellurium, r²SCAN's split-off energies were typically 5% under the measured ones (in Carrier and Wei, arXiv:cond-mat/0403409), while its gaps are usually too narrow, and its spin splittings have had only one test against measurement (Sakano et al., arXiv:1205.3005)."}, "notes": ["The bands, and so the gap, were made self-consistent with spin–orbit coupling, with no atom moved.", "The crystal has an inversion, which with time reversal keeps every level twofold, so no band's spins are split.", "Coordinates of k are in the reciprocal axes of the conventional cell.", "The remaining notes are on the crystal's structure and ground state.", "The gap in r²SCAN+rVV10 is typically 20 to 30% too narrow, by our tests."], "caution": "The crystal's structure or ground state is in some doubt; see the notes after the results.", "structure": {"cell": {"a": 6.586, "c": 19.21}, "sites": [["Sn", "6c", 0, 0, 0.1885], ["P", "6c", 0, 0, 0.4425], ["S", "18f", 0.0746, 0.3271, 0.5866]], "relaxed_in": "r²SCAN+rVV10", "starting_structure": "a calculated one from the Materials Project"}, "values": {"r²SCAN_gap_without_the_coupling_eV": 1.69, "r²SCAN_gap_with_the_coupling_eV": 1.67, "valence_top_at": "near k = (0.1, 0.19, 1.36)", "conduction_bottom_at": "near k = (0.65, −0.31, 0.46)", "valence_spin_splitting_meV": 0, "valence_spin_splitting_coefficient_α_eV_Å": 0, "conduction_spin_splitting_meV": 0, "conduction_spin_splitting_coefficient_α_eV_Å": 0}, "ground_state": {"method": "r²SCAN+rVV10", "program": "dft", "energy_above_hull_meV_per_atom": 65, "magnetic_order": "none"}, "notes_on_the_results": {"notes": ["Without the coupling, neither edge is a threefold level that lies clear of the other bands, so no split-off energy is given.", "The remaining notes are on the crystal's structure and ground state.", "The crystal lies 65 meV per atom above another structure of this formula, a measured one (COD 7222638) in space group Pc."]}, "run_times": {"this_property": ["r²SCAN single point, 2 runs (10 atoms): 6 s (50 k-points) and 7 s (196 k-points) on 4 vCPUs (Intel Xeon 6975P-C).", "r²SCAN single point with band energies, 2 runs (10 atoms, 50 k-points): 6 s (bands at 40 k-points) and 11 s (bands at 65 k-points) on 4 vCPUs (Intel Xeon 6975P-C).", "r²SCAN single point with band energies (10 atoms, 50 k-points, bands at 30 k-points): 3 s on one H100 GPU.", "r²SCAN+SOC single point with band energies (10 atoms, 50 k-points, with a search for the band edges over many further k-points): 8 s on 16 vCPUs (AMD EPYC).", "Together these used 4.1 vCPU-minutes and 3 s of an H100."]}}